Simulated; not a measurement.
{"formula": "Cs2Bi2PaTe6", "space_group": "C2/m", "property": "Bader charges", "method": {"name": "r²SCAN+rVV10, with Bader's analysis of the density", "program": "our DFT code", "known_error": "In our tests on over 100 crystals, our DFT code's and VASP's mean charges of an element differed by 0.01 e in the median, and by about 0.3 e at most, in perchlorates, where our DFT code's match a calculation with all the electrons."}, "notes": ["A Bader charge is not an oxidation state: in a salt it's usually smaller, and in an alloy it also counts how the atoms share the space.", "Our own script averages the atoms' charges, and gives any maximum of the density on a bond between two like atoms of a non-metal or metalloid to those atoms.", "The values leave out spin–orbit coupling.", "The remaining notes are on the crystal's structure and ground state.", "Few compounds of Pa have been made, so a missing competing phase is likelier than usual.", "A partly filled 5f shell has several states in r²SCAN, and a calculation can end in one that is up to 0.1 eV per atom above the lowest, with another gap and another ranking of the magnetic orders.", "The ground state's band edges weren't searched for again with spin–orbit coupling, so its gap with that may be too wide. The ground state's two gaps alone don't show whether spin–orbit coupling has inverted the bands.", "With moments on an open 5f shell, the gap in r²SCAN+rVV10 was typically one to two thirds of HSE06's in our tests, both without spin–orbit coupling, which may narrow them.", "With spin–orbit coupling a gap in r²SCAN+rVV10 is usually too narrow, unless the bands are inverted, so it needn't be nearer the real one than the gap without.", "r²SCAN+rVV10 can choose the wrong magnetic order, or give one to a crystal that really has none."], "caution": "The crystal's structure or ground state is in some doubt; see the notes after the results.", "values": {"mean_charges_e": {"Cs": 0.78, "Bi": 0.89, "Pa": 1.92, "Te": -0.88}, "mean_basin_volumes_Å3": {"Cs": 41.0, "Bi": 26.5, "Pa": 23.7, "Te": 48.3}}, "structure": {"cell": {"a": 7.777, "b": 13.489, "c": 9.458, "beta": 106.33}, "sites": [["Cs", "4g", 0, 0.1671, 0], ["Bi", "4h", 0, 0.331, 0.5], ["Pa", "2c", 0, 0, 0.5], ["Te", "4i", 0.2659, 0, 0.3081], ["Te", "8j", 0.2326, 0.1636, 0.6941]], "relaxed_in": "r²SCAN+rVV10", "starting_structure": "a calculated one from the Alexandria database"}, "ground_state": {"method": "r²SCAN+rVV10", "program": "our DFT code", "energy_above_hull_meV_per_atom": 19, "magnetic_order": "antiferromagnetic"}, "notes_on_the_results": {"notes": ["The basins leave out 6% of the cell, where the density is under 0.001 electrons per bohr³.", "The remaining notes are on the crystal's structure and ground state.", "The ground state's moments on protactinium are the spins alone, without the orbital moments that spin–orbit coupling brings. The real moments on protactinium, and their order, may be quite different, or they may vanish."]}, "run_times": {"this_property": ["Our DFT code, r²SCAN+rVV10 single point with Bader charges (22 atoms, 60 k-points, spin-polarised): 8.1 min on 16 vCPUs (Intel Xeon)."]}}